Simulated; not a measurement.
{"material": "amorphous SiO₂/largely crystalline HfO₂ with an oxide layer of 75% Ba and 25% Nb", "family": "dipole layers between amorphous silica and largely crystalline hafnia", "design": {"dopant": "Nb", "codopant": "Ba", "share": 75}, "added_cations_1e14_per_cm2": {"Ba": 5.44, "Nb": 1.81}, "method": "Learned potentials made this structure. NEP89 quenched the two films, and PET-MAD relaxed them, and then, with every mass set to 25 u, melted the middle of the stack at 5000 K, held it at 3200 K for 4.5 ps, cooled it to 1400 K in 9 ps and then to 100 K, and relaxed it. r²SCAN at 500 eV (PAW, Γ point, dipole correction) then relaxed it for up to 12 steps, towards 0.12 eV/Å. Atoms tagged 0 stayed where the potentials put them, and those tagged 2 moved as one body. The undoped stacks' and crystalline oxides' values were calculated beforehand in the DFT code, with the same PAW files. A threshold shift is the vacuum step of a blank, which is the same stack with a layer of HfO₂, less this stack's.", "check_against_measurements": "This method missed its check: for six elements, differences between mean shifts were 0.32 V off, where 0.25 was allowed and predicting no change gives 0.44. That supports a large change's direction, and not its size. The other quantities are unchecked. No measured shift was compared for Ba. No measured shift was compared for Nb.", "limits": "There is no silicon channel, gate metal or fixed charge, and the layer was put at the interface by hand. The potentials have no explicit long-range electrostatics. PET-MAD's energies favour large dipoles more than r²SCAN's do, so it probably exaggerates differences between layers. The slab's free faces can set its gap. The melt's height is fixed by an assumed volume for each oxide, which the added thickness mostly repeats.", "note": "This is one small glass. Its step scatters from glass to glass by 0.6 to 1.2 V, depending on the layer, so only the mean of many is a prediction. A state's shares are as the DFT code divides it among the atoms, and another division would give other shares.", "zero_of_the_shifts": "The blank only adds HfO₂ to HfO₂, which should shift nothing, yet its vacuum step lies 0.26 ± 0.05 V from that of the stack with no layer, for an unknown cause. So the zero of these shifts is unsure by about that much, and those from the blank were mostly more negative than the measured ones.", "threshold_shift_of_all_cells_V": {"mean": -1.18, "standard_error": 0.075, "cells": 127, "mean_from_the_stack_with_no_layer": -0.92}, "r2SCAN": {"vacuum_step_hafnia_less_silica_eV": -0.24, "slab_gap_eV": 4.195, "highest_filled_state_shares": {"Si": 0.0, "O": 0.95, "Hf": 0.05, "Nb": 0.0, "Ba": 0.0}, "lowest_empty_state_shares": {"Si": 0.17, "O": 0.71, "Hf": 0.01, "Nb": 0.01, "Ba": 0.09}, "threshold_shift_V": -1.454, "largest_force_left_eV_per_angstrom": 0.265, "dopants": {"Ba": {"effective_coordination_number": 5.84, "oxygen_bond_angstrom": 2.714, "share_of_its_oxygens_on_Si": 0.41, "share_of_its_oxygens_on_Hf": 0.59}, "Nb": {"effective_coordination_number": 4.14, "oxygen_bond_angstrom": 1.873, "share_of_its_oxygens_on_Si": 0.33, "share_of_its_oxygens_on_Hf": 0.11}}, "Si_O_Si_bridges": 42, "oxygens_on_one_Si": 12, "O_O_bonds": 0}, "structure_from_the_learned_potentials": {"cell_angstrom": [10.5, 10.5, 30.0], "elements": "Si O O O O O Si O O O O O Si Si O Si O O O Si O O O Si O Si Si Si O O Si Si O Si Si Si O O O Si Si O Si O O Si O O O O O Si O Si O O O O Si O Si O Si O O O O O O O O O O O O O O O Hf Hf O O O O O Hf Hf Hf Hf O O O O O O O Hf O Hf Hf O Hf O Hf Hf O O O O O Hf O O O O O O Hf O O O Hf O O Hf Hf O Hf O O Hf O Hf Hf O Hf O O O O O O Hf Hf Nb Ba Ba O O O Ba O Ba O O O O Nb Ba O O O Ba", "tags": "1101111100111111100001001000011101100010000010000010101010100010111001111112221212212121112122112122222122211121121221121211111222122122111222111111111111111111111", "positions_angstrom": [[10.209, 2.983, 11.638], [8.242, 6.568, 12.009], [5.498, 1.942, 7.918], [2.054, 5.617, 13.38], [3.831, 4.489, 11.747], [3.719, 7.424, 10.244], [2.443, 6.695, 9.566], [1.216, 9.538, 14.042], [8.62, 5.064, 6.818], [3.021, 6.167, 8.124], [5.783, 1.162, 11.968], [8.571, 6.605, 14.71], [4.847, 8.48, 10.654], [5.29, 4.719, 12.415], [1.234, 3.535, 11.923], [3.761, 6.8, 17.224], [5.611, 8.162, 12.021], [2.45, 4.68, 5.915], [6.457, 4.384, 8.147], [3.416, 8.642, 6.379], [3.221, 0.674, 7.558], [8.134, 5.798, 9.447], [1.993, 8.897, 7.175], [6.089, 3.212, 7.096], [5.468, 3.427, 13.412], [8.752, 9.887, 7.44], [2.376, 6.126, 6.609], [6.188, 8.374, 7.93], [5.011, 3.895, 6.092], [3.858, 1.773, 10.042], [2.233, 4.857, 11.991], [5.087, 1.849, 13.361], [9.232, 0.253, 6.14], [8.024, 5.32, 11.014], [8.948, 7.353, 13.28], [0.744, 7.982, 7.702], [3.233, 3.182, 7.91], [9.786, 8.64, 7.612], [1.152, 7.649, 9.237], [7.53, 5.58, 7.934], [8.826, 3.444, 6.719], [0.48, 1.343, 7.758], [0.002, 1.269, 6.198], [3.533, 9.895, 5.348], [1.858, 5.636, 10.607], [3.462, 3.5, 6.311], [7.404, 2.807, 6.248], [4.726, 8.61, 7.312], [8.807, 0.345, 8.759], [3.287, 2.171, 5.404], [3.54, 7.968, 13.623], [3.953, 1.818, 8.459], [5.264, 1.266, 14.783], [2.821, 0.724, 5.952], [9.147, 4.163, 11.263], [9.991, 2.781, 5.791], [6.504, 4.75, 11.331], [9.069, 2.975, 8.261], [5.103, 7.613, 13.492], [6.768, 6.92, 7.512], [9.789, 1.638, 8.818], [0.836, 6.633, 6.771], [4.27, 0.892, 11.314], [7.237, 9.408, 7.266], [4.053, 9.882, 10.861], [10.247, 1.921, 10.328], [9.772, 2.053, 12.844], [3.229, 7.18, 5.698], [1.272, 0.677, 5.437], [0.041, 7.216, 12.946], [5.357, 5.987, 13.413], [6.034, 8.615, 9.533], [1.138, 3.69, 18.597], [1.014, 1.81, 20.267], [9.128, 1.796, 21.054], [10.144, 5.278, 24.602], [2.087, 5.284, 24.641], [7.655, 3.536, 22.833], [2.306, 1.831, 18.522], [0.939, 0.028, 24.222], [6.888, 1.804, 17.164], [10.182, 3.528, 22.645], [2.088, 8.777, 24.642], [9.99, 1.429, 16.483], [4.889, 5.29, 24.583], [10.32, 0.154, 20.434], [3.52, 8.782, 23.107], [10.284, 3.45, 20.435], [2.436, 5.143, 19.231], [1.624, 7.079, 19.134], [4.89, 1.789, 24.585], [0.984, 5.188, 20.681], [10.181, 7.03, 22.645], [4.93, 7.034, 22.625], [1.271, 10.406, 18.529], [6.167, 1.856, 20.244], [8.772, 5.286, 23.13], [3.962, 8.678, 20.785], [8.772, 1.786, 23.129], [0.94, 7.03, 24.224], [7.658, 7.038, 22.834], [6.18, 0.038, 24.217], [4.889, 8.787, 24.581], [2.508, 8.976, 19.198], [0.941, 3.529, 24.224], [2.401, 0.03, 22.824], [4.929, 3.533, 22.629], [3.741, 0.267, 18.938], [3.281, 8.356, 17.317], [3.708, 5.256, 20.982], [6.182, 3.537, 24.216], [9.014, 5.291, 20.992], [6.177, 4.919, 20.203], [7.329, 5.287, 24.646], [3.694, 1.778, 21.074], [2.404, 3.533, 22.827], [10.145, 8.786, 24.601], [7.957, 8.816, 19.161], [4.219, 6.526, 18.801], [2.091, 1.779, 24.641], [6.898, 7.234, 19.952], [6.182, 7.037, 24.214], [3.763, 3.431, 18.913], [1.13, 7.35, 15.596], [5.094, 6.804, 20.548], [7.035, 6.997, 15.988], [7.634, 8.5, 17.09], [3.521, 1.782, 23.11], [7.332, 1.789, 24.651], [7.654, 0.039, 22.835], [4.969, 3.342, 20.551], [7.329, 8.789, 24.647], [3.52, 5.285, 23.109], [5.052, 0.248, 20.489], [2.401, 7.033, 22.822], [8.772, 8.788, 23.128], [9.005, 8.796, 20.979], [8.91, 3.645, 18.847], [2.707, 5.556, 17.118], [4.928, 0.036, 22.628], [10.149, 1.779, 24.598], [10.18, 0.026, 22.642], [0.059, 7.08, 20.541], [7.88, 5.49, 19.269], [1.611, 7.744, 13.915], [10.204, 9.416, 16.518], [5.043, 3.616, 16.441], [8.593, 3.701, 15.959], [6.232, 9.716, 19.291], [9.311, 7.045, 18.925], [8.314, 0.122, 11.856], [1.056, 8.946, 20.689], [1.376, 1.543, 14.406], [6.011, 8.24, 14.643], [8.581, 8.89, 13.387], [5.011, 6.494, 16.272], [3.568, 1.497, 12.672], [8.602, 2.444, 17.212], [5.339, 10.147, 16.704], [9.125, 10.406, 18.848], [2.677, 2.015, 16.639], [7.272, 5.586, 17.374], [0.293, 5.054, 16.134]]}, "structure_after_r2SCAN": {"cell_angstrom": [10.5, 10.5, 30.0], "elements": "Si O O O O O Si O O O O O Si Si O Si O O O Si O O O Si O Si Si Si O O Si Si O Si Si Si O O O Si Si O Si O O Si O O O O O Si O Si O O O O Si O Si O Si O O O O O O O O O O O O O O O Hf Hf O O O O O Hf Hf Hf Hf O O O O O O O Hf O Hf Hf O Hf O Hf Hf O O O O O Hf O O O O O O Hf O O O Hf O O Hf Hf O Hf O O Hf O Hf Hf O Hf O O O O O O Hf Hf Nb Ba Ba O O O Ba O Ba O O O O Nb Ba O O O Ba", "tags": "1101111100111111100001001000011101100010000010000010101010100010111001111112221212212121112122112122222122211121121221121211111222122122111222111111111111111111111", "positions_angstrom": [[10.278, 2.854, 11.638], [8.245, 6.43, 11.966], [5.498, 1.942, 7.918], [2.384, 5.572, 13.089], [3.924, 4.167, 11.529], [3.718, 7.286, 10.329], [2.439, 6.629, 9.567], [1.286, 9.217, 13.869], [8.62, 5.064, 6.818], [3.021, 6.167, 8.124], [5.856, 1.042, 11.717], [8.719, 6.103, 14.593], [4.855, 8.372, 10.674], [5.35, 4.444, 12.258], [1.313, 3.394, 11.93], [3.969, 5.934, 17.034], [5.658, 8.108, 12.038], [2.45, 4.68, 5.915], [6.457, 4.384, 8.147], [3.416, 8.642, 6.379], [3.221, 0.674, 7.558], [8.178, 5.736, 9.431], [1.993, 8.897, 7.175], [6.089, 3.212, 7.096], [5.53, 3.198, 13.332], [8.752, 9.887, 7.44], [2.376, 6.126, 6.609], [6.188, 8.374, 7.93], [5.011, 3.895, 6.092], [3.799, 1.678, 10.026], [2.364, 4.656, 11.808], [5.287, 1.594, 13.224], [9.232, 0.253, 6.14], [8.09, 5.168, 10.973], [9.094, 7.011, 13.261], [0.744, 7.982, 7.702], [3.233, 3.182, 7.91], [9.786, 8.64, 7.612], [1.167, 7.616, 9.24], [7.53, 5.58, 7.934], [8.826, 3.444, 6.719], [0.48, 1.343, 7.758], [0.002, 1.269, 6.198], [3.533, 9.895, 5.348], [1.897, 5.413, 10.439], [3.462, 3.5, 6.311], [7.404, 2.807, 6.248], [4.726, 8.61, 7.312], [8.807, 0.345, 8.759], [3.287, 2.171, 5.404], [3.715, 7.831, 13.755], [3.953, 1.818, 8.459], [5.752, 0.836, 14.494], [2.821, 0.724, 5.952], [9.255, 4.066, 11.251], [9.991, 2.781, 5.791], [6.613, 4.478, 11.232], [9.069, 2.975, 8.261], [5.208, 7.355, 13.452], [6.768, 6.92, 7.512], [9.789, 1.638, 8.818], [0.836, 6.633, 6.771], [4.29, 0.76, 11.236], [7.237, 9.408, 7.266], [4.026, 9.759, 10.789], [10.326, 1.866, 10.293], [9.83, 1.862, 12.788], [3.229, 7.18, 5.698], [1.272, 0.677, 5.437], [0.157, 6.842, 12.879], [5.367, 5.769, 13.144], [6.023, 8.532, 9.535], [1.366, 2.798, 18.416], [1.246, 0.927, 20.111], [9.354, 0.912, 20.864], [10.378, 4.37, 24.431], [2.32, 4.376, 24.47], [7.888, 2.628, 22.662], [2.489, 0.937, 18.301], [1.172, -0.88, 24.051], [7.382, 1.174, 16.766], [10.415, 2.619, 22.474], [2.322, 7.869, 24.47], [10.453, 0.741, 16.514], [5.122, 4.382, 24.412], [10.552, -0.731, 20.257], [3.753, 7.874, 22.936], [10.524, 2.56, 20.283], [2.658, 4.243, 19.051], [1.798, 6.184, 18.908], [5.124, 0.881, 24.414], [1.21, 4.311, 20.504], [10.414, 6.122, 22.474], [5.163, 6.126, 22.454], [1.465, 9.54, 18.347], [6.347, 0.964, 20.002], [9.006, 4.377, 22.958], [4.172, 7.764, 20.575], [9.005, 0.877, 22.958], [1.173, 6.122, 24.053], [7.891, 6.129, 22.663], [6.413, -0.87, 24.046], [5.122, 7.879, 24.41], [2.695, 8.117, 18.979], [1.174, 2.621, 24.053], [2.634, -0.878, 22.652], [5.162, 2.625, 22.458], [3.922, -0.605, 18.782], [3.595, 7.502, 17.183], [3.919, 4.366, 20.804], [6.415, 2.628, 24.045], [9.213, 4.41, 20.818], [6.365, 4.015, 19.963], [7.562, 4.379, 24.475], [3.914, 0.885, 20.912], [2.637, 2.625, 22.656], [10.378, 7.878, 24.43], [8.142, 7.96, 19.026], [4.449, 5.56, 18.585], [2.324, 0.871, 24.47], [7.09, 6.36, 19.816], [6.415, 6.129, 24.043], [3.958, 2.539, 18.751], [1.32, 7.016, 15.501], [5.272, 5.926, 20.369], [7.152, 6.243, 15.852], [7.768, 7.668, 16.997], [3.754, 0.874, 22.938], [7.565, 0.881, 24.48], [7.887, -0.869, 22.664], [5.166, 2.441, 20.387], [7.562, 7.88, 24.476], [3.753, 4.376, 22.938], [5.237, -0.642, 20.323], [2.634, 6.124, 22.651], [9.005, 7.88, 22.957], [9.234, 7.882, 20.817], [9.194, 2.893, 18.661], [2.87, 4.731, 16.898], [5.161, -0.873, 22.457], [10.382, 0.871, 24.427], [10.413, -0.882, 22.471], [0.277, 6.211, 20.379], [8.064, 4.639, 19.131], [1.776, 7.442, 13.818], [10.089, 8.84, 16.174], [5.286, 2.866, 16.42], [9.378, 3.067, 15.634], [6.431, 8.866, 19.12], [9.521, 6.171, 18.752], [8.354, -0.126, 12.105], [1.289, 8.05, 20.512], [1.45, 1.274, 14.418], [6.194, 7.71, 14.654], [8.788, 8.551, 13.58], [5.195, 5.608, 16.045], [3.707, 1.262, 12.685], [9.057, 1.884, 16.945], [5.477, 9.577, 16.506], [9.345, 9.494, 18.695], [3.13, 1.062, 16.471], [7.576, 4.738, 17.149], [0.228, 5.01, 16.563]]}, "run_times": ["melt and quench of 2 cells with the learned potential PET-MAD, 64 runs (163 atoms): 2,901 to 10,385 s each on 4 vCPUs (AMD EPYC, Intel Xeon).", "r²SCAN relaxation, 127 runs (163 atoms): 127 to 1,508 s each on 16 vCPUs (AMD EPYC, Intel Xeon).", "HSE06 single point, 4 runs (163 atoms): 476 to 915 s each on 16 vCPUs (AMD EPYC, Intel Xeon)."]}